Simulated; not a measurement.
{"formula": "Zn2MnSe3", "space_group": "Cc", "property": "piezoelectric response", "method": {"name": "r²SCAN, from the Berry phases and stresses of strained cells, the Born charges and the vibrations at Γ, at 0 K, with those charges from Berry phases, and with the electronic permittivity in PBEsol+U (U = 3.9 eV on Mn), in its magnetic order and averaged over that order's domains", "program": "dft", "known_error": "In our tests of r²SCAN on three crystals like wurtzite, d₃₃ was 2 to 20% from the measured one, and a soft crystal's coefficients, or those whose electrons' and atoms' parts largely cancel, can be much further off; none of those tests was on a magnet."}, "notes": ["The coefficients are the independent ones of one structural domain, in Voigt's notation, with x along a and y in the plane of a and b. e is for a held strain, and d for a free crystal. Both change sign in the inverted crystal.", "The remaining notes are on the crystal's structure and ground state.", "r²SCAN can choose the wrong magnetic order, or give one to a crystal that really has none."], "caution": "Some of these results are doubtful; see the notes after them.", "values": {"largest_longitudinal_e_C_per_m2": 0.04, "largest_longitudinal_d_pC_per_N": 0.7, "largest_shear_d_pC_per_N": 1.3, "size_of_hydrostatic_d_pC_per_N": 0.0, "largest_longitudinal_g_mV_m_per_N": 8.0, "largest_thickness_coupling_k2_percent": 0.0, "largest_shear_thickness_coupling_k2_percent": 0.1, "largest_clamped_film_e31f_C_per_m2": 0.05, "largest_harvesting_figure_GPa": 0.03, "e_C_per_m2": {"e11": -0.03, "e12": 0.04, "e13": -0.01, "e15": -0.01, "e24": 0.0, "e26": 0.03, "e31": -0.02, "e32": -0.03, "e33": 0.04, "e35": 0.01}, "d_pC_per_N": {"d11": -0.6, "d12": 0.6, "d13": -0.1, "d15": -0.2, "d24": 0.2, "d26": 1.1, "d31": -0.3, "d32": -0.4, "d33": 0.7, "d35": 0.3}, "elastic_constants_GPa": {"C11": 98.6, "C12": 46.3, "C13": 38.7, "C22": 98.6, "C23": 38.7, "C33": 103, "C44": 20.6, "C55": 20.6, "C66": 26.3, "C15": 8.7, "C25": -7.9, "C35": 0.2, "C46": -8.4}}, "structure": {"cell": {"a": 7.024, "b": 12.175, "c": 6.989, "beta": 109.31}, "sites": [["Zn", "4a", -0.0001, 0.0835, -0.0004], ["Zn", "4a", 0, 0.2474, 0.5], ["Mn", "4a", 0.0007, 0.4165, 0.9994], ["Se", "4a", 0.1184, 0.0822, 0.3721], ["Se", "4a", 0.1285, 0.2461, 0.8731], ["Se", "4a", 0.1297, 0.412, 0.3807]], "relaxed_in": "r²SCAN", "starting_structure": "a calculated one from the Alexandria database"}, "ground_state": {"method": "r²SCAN", "program": "dft", "energy_above_hull_meV_per_atom": 10, "magnetic_order": "antiferromagnetic"}, "notes_on_the_results": {"notes": ["Those differ slightly, which adds to the error of any difference between the runs, and can by itself fail a check.", "Perturbation theory here doesn't take r²SCAN with spin, so the electronic permittivity, on which k² and g rest in part, is PBEsol+U's. HSE06 gave no electronic permittivity. The response to a field didn't converge with the k-points of our usual mesh, and no finer one was run. So PBEsol stood in for HSE06, with a U of 3.9 eV on Mn. In our tests PBEsol+U's value was 8 to 34% above HSE06's in seven magnets, and 81% in one with a narrow gap, so it doesn't compare well with another crystal's in HSE06.", "The longitudinal e is largest in size along (x, y, z) = (0.03, 0.00, 1.00), at +0.04 C/m². Of that, −0.80 comes from the electrons with the atoms held, and +0.84 from the atoms' shifts.", "A plate's most nearly longitudinal thickness vibration has a coupling k² of under 0.1%, however the plate is cut. A shear thickness vibration's k² is up to 0.1%, with the normal along (x, y, z) = (−0.30, 0.53, 0.79). Its motion is along (x, y, z) = (−0.39, 0.68, −0.62), with an e of 0.04 C/m² in size and a stiffness at zero field of 32.3 GPa. The static permittivity along that normal is 9.8.", "In a film that its substrate holds in the plane, the transverse coefficient e₃₁,f, which is the charge on its faces for a stretch in the plane, is up to 0.05 C/m² in size, with the film's normal along (x, y, z) = (−0.85, 0.00, 0.53). The harvesting figure e₃₁,f²/ε is under 0.1 GPa.", "In size, the largest longitudinal d is 0.7 pC/N, along (x, y, z) = (0.07, 0.00, 1.00). The largest voltage coefficient g of a plate with electrodes on its faces, which is d over the free crystal's permittivity, both along its normal, is 8.0 mV m/N, along (x, y, z) = (0.07, 0.00, 1.00). The largest shear coefficient of any cut is 1.3 pC/N in size, with the field along (x, y, z) = (−0.81, 0.00, 0.59), and the shear in the plane normal to the field. The hydrostatic coefficient, which is the polarisation that an equal pressure on all sides gives, is 0.0 pC/N in size.", "No total e here reaches 0.1 C/m², and two programs' values can differ by 0.02 C/m², so e and the figures that follow from it are rough.", "For comparison, the crystal was relaxed again and calculated wholly in PBEsol, with a U of 3.9 eV on Mn. Its volume there is 0.4% smaller. Its gap on the k-mesh is then 1.55 eV. That gives a largest longitudinal e of 0.06 C/m² and d of 0.9 pC/N. That relaxation, and any run in PBEsol with phonons or Berry phases, count in this record's times, but not in its values.", "The remaining notes are on the crystal's structure and ground state.", "Without a U, the gap in r²SCAN of a compound with moments on an open d shell can be several times too narrow."]}, "run_times": {"this_property": ["r²SCAN finite-difference Γ-point phonons with their ground state (24 atoms, 32 k-points, spin-polarised): 26 min on 16 vCPUs (AMD EPYC).", "r²SCAN single point with Berry-phase polarisation, 86 runs (24 atoms, spin-polarised): from 26 s (32 k-points) to 2.0 min (60 k-points) on 16 vCPUs, summing to 97 min.", "HSE06 single point (24 atoms, 12 k-points, spin-polarised): 72 s on 16 vCPUs (AMD EPYC).", "HSE06 DFPT permittivity and Born charges with their ground state (24 atoms, 12 k-points, spin-polarised): 53 min on 32 vCPUs (AMD EPYC).", "PBEsol+U single point, 3 runs (24 atoms, spin-polarised): from 19 s (24 k-points) to 58 s (80 k-points) on 16 vCPUs (AMD EPYC), summing to 2.1 min.", "PBEsol+U single point with band energies, 4 runs (24 atoms, 80 k-points, spin-polarised): from 47 s (bands at 7 k-points) to 2.2 min (bands at 103 k-points) on 16 vCPUs (AMD EPYC), summing to 6.2 min.", "PBEsol+U DFPT permittivity and Born charges with their ground state (24 atoms, 12 k-points, spin-polarised): 6.7 min on 16 vCPUs (AMD EPYC).", "PBEsol+U DFPT permittivity and Born charges with their ground state (24 atoms, 32 k-points, 90-point k-mesh for the density and further k-points of its own for the field's response, spin-polarised): 4.0 min on 32 vCPUs (AMD EPYC).", "PBEsol+U relaxation (24 atoms, 24 k-points, spin-polarised, 4 steps): 24 s on 16 vCPUs (AMD EPYC).", "PBEsol+U DFPT Γ-point phonons, permittivity and Born charges with their ground state (24 atoms, 32 k-points, 110-point k-mesh for the density and further k-points of its own for the field's response, spin-polarised): 5.6 min on 32 vCPUs (AMD EPYC).", "PBEsol+U single point with Berry-phase polarisation, 13 runs (24 atoms, 75 k-points, spin-polarised): 38 to 71 s each on 16 vCPUs (AMD EPYC), summing to 10 min.", "Together these used 73 vCPU-hours."]}}